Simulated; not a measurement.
{"formula": "K2SbB3O8", "space_group": "P2_1/c", "property": "orbital make-up of the electronic states", "method": {"name": "r²SCAN, with Löwdin's projections of the states", "program": "our DFT code", "known_error": "In our tests on 61 crystals, our DFT code and VASP agreed within 0.05 eV on a centre and 1 point on a share nine times in ten, but another choice of orbitals often changes a share by 10 to 60% of itself, and typically moves a centre by 0.1 eV, or by 0.3 for an early metal's d and 0.7 for a metal's p."}, "notes": ["Our DFT code projects the states on free atoms' orbitals, made orthogonal by Löwdin's method, and our own script averages over energy, so counts and shares are approximate.", "A shell's centre is the mean energy of the middle 80% of its filled states, over all its element's atoms, and its marks are the means around their 10% and 90% points. Its count includes its share of the bonds, so a formally empty shell has one too.", "What a shell has below the lowest energy that is counted, as in the 2s bands of N, O and F, is left out, so its count can be short.", "Energies are from the valence-band top, and states are counted down to −12 eV, or −17 for K 3p and Sb 5s. A shell may have gaps between its marks, so its centre is a mean and needn't be a level. Weight in a distant band can pull a mark far out, and the centre too.", "The shares of the highest filled and the lowest empty state are means over any states that are degenerate with them. Those within 0.3 eV can differ, since a flatter band nearby can outweigh that state.", "These states are calculated without spin–orbit coupling, which would split Sb 5p.", "The remaining notes are on the crystal's structure and ground state.", "The gap in r²SCAN is typically 20 to 30% too narrow, by our tests."], "caution": "Some of these results are doubtful; see the notes after them.", "structure": {"cell": {"a": 5.909, "b": 11.09, "c": 10.973, "beta": 103.23}, "sites": [["K", "4e", 0.2015, 0.1006, 0.4073], ["K", "4e", 0.2512, 0.1039, 0.0165], ["Sb", "4e", 0.3684, 0.6758, 0.7161], ["B", "4e", 0.1005, 0.1585, 0.7068], ["B", "4e", 0.2404, 0.7356, 0.4424], ["B", "4e", 0.3257, 0.5354, 0.1966], ["O", "4e", 0.0114, 0.7418, 0.8948], ["O", "4e", 0.05, 0.6278, 0.7088], ["O", "4e", 0.1571, 0.0466, 0.646], ["O", "4e", 0.2687, 0.6542, 0.1732], ["O", "4e", 0.303, 0.6459, 0.532], ["O", "4e", 0.3111, 0.2157, 0.7818], ["O", "4e", 0.4176, 0.7085, 0.9002], ["O", "4e", 0.4567, 0.5, 0.7394]], "relaxed_in": "r²SCAN", "starting_structure": "a measured one from the Crystallography Open Database"}, "values": {"filled_shells": {"K 3p": {"electrons_per_atom": 6.0, "centre_eV": -11.01, "lower_mark_eV": -11.2, "upper_mark_eV": -10.9}, "Sb 5s": {"electrons_per_atom": 0.7, "centre_eV": -8.67, "lower_mark_eV": -9.4, "upper_mark_eV": -4.2}, "Sb 5p": {"electrons_per_atom": 1.2, "centre_eV": -5.34, "lower_mark_eV": -7.1, "upper_mark_eV": -2.1}, "B 2p": {"electrons_per_atom": 1.1, "centre_eV": -4.69, "lower_mark_eV": -7.2, "upper_mark_eV": -2.5}, "O 2p": {"electrons_per_atom": 5.0, "centre_eV": -2.62, "lower_mark_eV": -6.7, "upper_mark_eV": -0.4}}, "shares_within_0.3_eV_of_the_valence_band_top_percent": {"O 2p": 96, "B 2p": 1, "Sb 5p": 1, "the rest": 2}, "shares_within_0.3_eV_of_the_conduction_band_bottom_percent": {"Sb 5s": 26, "O 2p": 24, "B 2p": 3, "the rest": 47}, "shares_of_the_highest_filled_state_percent": {"O 2p": 97, "B 2p": 1, "Sb 5p": 1, "the rest": 2}, "shares_of_the_lowest_empty_state_percent": {"Sb 5s": 22, "O 2p": 20, "B 2p": 2, "the rest": 56}}, "ground_state": {"method": "r²SCAN", "program": "our DFT code", "energy_above_hull_meV_per_atom": 0, "magnetic_order": "none"}, "notes_on_the_results": {"notes": ["The highest energy at which K 3p holds most of the states is −10.82 eV, and the next band begins 1.35 eV above that.", "The rest of the states lies in shells that aren't named, such as most elements' outer s, or in no orbital, as between the atoms. At the conduction-band bottom it is so large that the named shells are a poor description. Most metals' empty p shells aren't projected on, so their neighbours' counts and shares take in part of that weight."]}, "run_times": {"this_property": ["Our DFT code, r²SCAN single point with density of states (56 atoms, 45 k-points, 300-point k-mesh for the density of states): 12 min on 16 vCPUs (Intel Xeon)."]}}